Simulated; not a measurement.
{"formula": "Sm2Mn3Sb4S12", "space_group": "P-1", "property": "the band gap in LAK, TASK, mTASK or HLE17, semilocal stand-ins for a hybrid", "method": {"name": "a meta-GGA made for gaps, starting from the crystal as relaxed in r²SCAN", "program": "VASP 6.6.1", "settings": {"functional": "TASK"}, "run_in": "TASK", "in_general": "Each meta-GGA is self-consistent on the ground state's structure and magnetic order, without spin–orbit coupling. Against measured gaps, our mean signed errors for s–p semiconductors and for insulators over 4.5 eV were: TASK +0.1 and −0.5 eV, mTASK +0.4 and +0.5, LAK −0.2 and −2.4, HLE17 −0.3 and −1.7, and r²SCAN −0.6 and −2.5. All were low for oxides with empty d shells, and TASK averaged −0.7 in oxides and fluorides. VASP gives the levels, and our own scripts find the band edges. Any check in GPAW calls Libxc through a wrapper of our own for LAK and HLE17, and makes some of its PAW files afresh.", "caveats": ["Our PAW files hold the 4f electrons of Sm in the core, as those of a trivalent ion, so its 4f moments and levels are left out unless a method treats that shell by name."]}, "structure": {"cell": {"a": 3.877, "b": 10.202, "c": 12.133, "alpha": 93.6, "beta": 98.51, "gamma": 100.7}, "sites": [["Sm", "2i", 0.1135, 0.3455, 0.8622], ["Mn", "1a", 0, 0, 0], ["Mn", "2i", 0.2229, 0.9937, 0.3822], ["Sb", "2i", 0.2829, 0.7349, 0.8201], ["Sb", "2i", 0.493, 0.3351, 0.5523], ["S", "2i", 0.0832, 0.4712, 0.6526], ["S", "2i", 0.1373, 0.0857, 0.1964], ["S", "2i", 0.187, 0.862, 0.544], ["S", "2i", 0.2677, 0.443, 0.1018], ["S", "2i", 0.4174, 0.8187, 0.024], ["S", "2i", 0.478, 0.1967, 0.7123]], "relaxed_in": "r²SCAN", "starting_structure": "a measured one from the Crystallography Open Database"}, "values": {"band_gap_in_TASK_in_eV": 1.72, "excess_of_the_least_direct_gap_over_the_band_gap_in_TASK_in_eV": 0.26}, "notes_on_the_results": {"notes": ["Band gap in TASK, by VASP, on the structure and in the magnetic order that r²SCAN gave: 1.72 eV, indirect. The least direct gap is 1.98 eV. That is in the zone of the magnetic cell, which is twice as large as the crystal's primitive cell and folds its bands.", "Band gap in r²SCAN itself, by our DFT code in the ground state: 1.19 eV, indirect.", "Moments within atomic spheres in TASK: Mn 4.38 μB (r²SCAN has 4.23)."]}, "run_times": {"this_calculation": ["VASP, TASK ground state and band-edge search, including its r²SCAN start (42 atoms, 12 k-points, spin-polarised): 7.8 h on 16 vCPUs (AMD EPYC)."]}}